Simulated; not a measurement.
{"formula": "EuCu4P3", "space_group": "P4/mmm", "property": "Mössbauer parameters", "of": {"nucleus": "151Eu"}, "method": {"name": "r²SCAN", "program": "dft", "known_error": "In our tests its isomer shifts missed 26 measured ones by 1.3 mm/s on average, of a range of 14."}, "notes": ["The parameters are for atoms at rest. Velocities are for the γ ray of 21.54 keV. The coupling is eQVzz, for the ground level's tabulated quadrupole moment Q of +903 mb (Stone, IAEA, INDC(NDS)-0833, 2021).", "The isomer shift is against EuF₃, from the density at the nucleus by a straight line that is fitted to the measured shifts of 26 sites. It spreads the shifts of Eu(II) about half as widely again as they are measured. For Eu(III) it has held only in oxides and a fluoride. Beside Cl and Br, r²SCAN left that ion partly divalent, and its shift 4 mm/s too low. We haven't compared this nucleus's calculated couplings with measured ones.", "Spin–orbit coupling is left out, which can move the gradients at and beside Eu. In our tests it moved some heavy elements' by next to nothing, and Bi's in Bi₂Se₃ by over half.", "The gradients are those of the magnetic state, whose order, uneven filling of the orbitals or slight distortion can give a site a gradient or an asymmetry that the structure's symmetry forbids.", "In a metal, Eu that is really trivalent or of intermediate valence can come out too nearly divalent, with a shift that is several mm/s too low.", "The remaining notes are on the crystal's structure and ground state.", "r²SCAN puts Eu's filled 4f levels too high, which narrows the gap of a compound of divalent Eu or closes it, and its volume can be 5% too small. It also binds trivalent Eu too weakly, by about 0.6 eV for each Eu atom beyond its usual error, in our test against measurement.", "r²SCAN can choose the wrong magnetic order in a metal."], "values": {"sites": {"Eu": {"isomer_shift_mm_per_s": -9.0, "quadrupole_coupling_mm_per_s": 1.05, "Vzz_1e21_V_per_m2": 0.84, "asymmetry": 0, "Vzz_axis": "along c"}}}, "structure": {"cell": {"a": 4.011, "c": 7.426}, "sites": [["Eu", "1a", 0, 0, 0], ["Cu", "4i", 0, 0.5, 0.3255], ["P", "1b", 0, 0, 0.5], ["P", "2h", 0.5, 0.5, 0.1528]], "relaxed_in": "r²SCAN", "starting_structure": "a measured one from the Crystallography Open Database"}, "ground_state": {"method": "r²SCAN", "program": "dft", "energy_above_hull_meV_per_atom": 0, "magnetic_order": "ferromagnetic"}, "notes_on_the_results": {"notes": ["No hyperfine field is given, since in our tests at Eu and Gd its contact part was 3 to 8 times the whole measured field."]}, "run_times": {"this_property": ["r²SCAN single point with electric field gradients, 2 runs (8 atoms, spin-polarised): 29 s (1,452 k-points) and 57 s (3,200 k-points) on 16 vCPUs (AMD EPYC)."]}}